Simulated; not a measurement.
{"material": "Fm-3m Ir(111) on P6₃/mcm Y₅Ge₃(0001)", "family": "joints between two conductors", "design": {"substrate": "Y5Ge3", "film": "Ir", "fit": 1}, "method": "One abrupt interface between two stoichiometric slabs in vacuum, at 0 K, with the film strained to the substrate. Each crystal was relaxed beforehand in r²SCAN+rVV10 in VASP. The learned potential PET-MAD ranked its faces and endings, and with D3 chose the arrangement, and but for a ferromagnet set the film's thinning and inner displacements and each slab's far face, which DFT holds as they are. r²SCAN+rVV10 in our DFT code (PAW, 480 eV, dipole correction) relaxed up to 6 Å on each side of the interface, and the same atoms of each slab alone, for up to three pairs of endings. The values are those of the pair with the highest work of separation less what its two cuts cost in the potential.", "check_against_measurements": {"summary": "The works were compared with published values for 30 pairs. The 6 pairs of solid elements, whose values rest on estimated surface energies, were 0.27 J/m² off (root mean square), but the 24 of a metal on a carbide, nitride or boride, mostly measured as liquid drops and then raised by 28% (the median by which the solid metals' calculated surface energies exceed their liquids' measured surface tensions), were 1.3 J/m² too high on average, and their differences hardly beat predicting none (1.15 against 1.26 J/m²). The work functions of 41 faces, nearly all of elements, were 0.31 eV off, and 0.11 eV too low on average. Works between other compounds, and the distance, are unchecked. About a fifth of the library was added after this comparison: most of its magnets, ordered alloys and semimetals, every crystal of over 24 atoms, and those with Pr, Nd or a noble gas.", "properties": {"work of separation": {"bar": "missed, with an error in a change of 1.18 J/m², against a bar of 0.45 and 1.44 for predicting no change", "least_change_taken_as_resolved": "1.45 J/m²"}, "contact potential": {"bar": "missed, with an error in a change of 0.41 eV, against a bar of 0.30 and 0.82 for predicting no change", "least_change_taken_as_resolved": "0.45 eV"}}}, "known_limit": "Where a line on other endings gives only their values, their warnings weren't printed. Such an ending may have a field, charge in its bands, next to no gap or rearranged atoms, as about half of those in a test of junctions did.", "warnings": ["Nothing tests whether the two crystals would react, or whether this interface could be grown. Other faces, endings or oxygen contents can give very different values."], "substrate": {"formula": "Y5Ge3", "space_group": "P6_3/mcm", "lattice_lengths_A": [8.473, 8.473, 6.415], "face": "(0001)", "cells_in_the_ending": 1, "outer_planes_before_relaxing": "Y₃Ge₃, Y₂ at 1.6 Å", "bare_work_function_eV": 3.69}, "film": {"formula": "Ir", "space_group": "Fm-3m", "lattice_lengths_A": [3.833, 3.833, 3.833], "face": "(111)", "cells_in_the_ending": 1, "outer_planes_before_relaxing": "Ir, Ir at 2.2 Å", "bare_work_function_eV": 5.53}, "fit": "9 cells of Ir(111) on 1 of Y₅Ge₃(0001), with [1-10] along [11-20], in 62.2 Å² and 86 atoms; the film is strained by +4.2% and +4.2% in the plane and −1.9% along its normal", "values": {"work_of_separation_J_per_m2": 3.92, "shortest_distance_across_A": 2.44, "contact_potential_eV": 1.84}, "standard_errors": {}, "definitions": {"work_of_separation_J_per_m2": "The energy to part the interface into two relaxed slabs, with the film still strained.", "shortest_distance_across_A": "The shortest distance between an atom of the substrate and one of the film.", "contact_potential_eV": "The film's work function less the substrate's, on the bare faces that join."}, "search": ["the learned potential PET-MAD, with D3's dispersion, relaxed 32 placings of 3 pairs of endings, and has a work of separation of 3.81 J/m² for this one", "Y₅Ge₃ ends, before relaxing and in one cell of its face, in Y₃Ge₃, Y₂ at 1.6 Å"], "other_endings": ["in the same DFT with Y₅Ge₃ ending in Y₂, Y₃Ge₃ at 1.6 Å, which ranks 0.28 J/m² behind: contact potential +3.09 eV and work of separation 3.64 J/m²", "in the same DFT with Y₅Ge₃ ending in Y, Y₃Ge₃ at 1.6 Å, which ranks 0.67 J/m² behind: contact potential +3.11 eV and work of separation 3.28 J/m²"], "bonding": "shortest distance across 2.44 Å (Ir–Ge, the film's atom first); contacts within 1.17 times their covalent radii and 0.7 Å of both atoms' shortest: Ir–Ge 14.5 per nm² at 2.44–2.78 Å, Ir–Y 19.3 per nm² at 2.65–3.32 Å", "structure": {"cell_A": [[8.473, 0.0, 0.0], [-4.237, 7.338, 0.0], [0.0, 0.0, 38.4]], "symbols": "Y Y Y Y Y Ge Ge Ge Y Y Y Y Y Ge Ge Ge Y Y Y Y Y Ge Ge Ge Y Y Y Y Y Ge Ge Ge Ir Ir Ir Ir Ir Ir Ir Ir Ir Ir Ir Ir Ir Ir Ir Ir Ir Ir Ir Ir Ir Ir Ir Ir Ir Ir Ir Ir Ir Ir Ir Ir Ir Ir Ir Ir Ir Ir Ir Ir Ir Ir Ir Ir Ir Ir Ir Ir Ir Ir Ir Ir Ir Ir", "substrate_atoms": 32, "positions_from_the_learned_potential_A": [[4.24, 2.45, 7.33], [-0.0, 4.89, 7.33], [-3.21, 5.56, 9.04], [6.42, 0.0, 9.03], [1.03, 1.78, 9.04], [6.75, 2.98, 8.7], [-0.79, 7.33, 8.69], [2.51, 4.35, 8.7], [0.0, 4.89, 10.5], [4.24, 2.44, 10.5], [-1.03, 1.78, 12.22], [2.05, 0.0, 12.23], [3.21, 5.56, 12.22], [-2.57, 4.45, 12.1], [0.9, 7.34, 12.1], [1.67, 2.89, 12.1], [4.24, 2.45, 13.75], [-0.0, 4.89, 13.75], [5.28, 5.5, 15.25], [6.37, 0.01, 15.25], [1.06, 1.82, 15.25], [-1.66, 2.89, 15.27], [-0.9, 7.34, 15.27], [2.57, 4.46, 15.27], [0.0, 4.9, 17.26], [4.23, 2.45, 17.29], [-1.03, 1.88, 18.06], [-2.12, 7.29, 18.05], [3.13, 5.53, 18.06], [5.82, 4.59, 18.3], [5.29, 0.01, 18.3], [1.59, 2.75, 18.31], [2.83, 6.53, 31.07], [0.0, 0.01, 28.97], [7.06, 0.83, 26.8], [2.81, 6.54, 24.6], [0.0, 0.01, 22.48], [7.01, 0.6, 20.33], [-2.82, 6.53, 31.07], [2.83, 0.01, 28.97], [1.42, 0.83, 26.8], [-2.82, 6.51, 24.6], [2.78, 0.01, 22.41], [1.24, 0.99, 20.33], [0.01, 6.53, 31.07], [5.65, 0.01, 28.97], [4.24, 0.83, 26.8], [-0.03, 6.55, 24.62], [1.32, 7.33, 22.48], [4.11, 0.88, 20.24], [4.24, 4.09, 31.07], [-2.82, 4.9, 28.97], [4.24, 5.72, 26.8], [4.25, 4.09, 24.6], [-2.76, 4.83, 22.48], [4.46, 5.78, 20.33], [-1.41, 4.09, 31.07], [0.0, 4.9, 28.97], [-1.41, 5.72, 26.8], [-1.41, 4.05, 24.62], [0.0, 4.9, 22.49], [-1.36, 5.62, 20.25], [1.42, 4.09, 31.07], [2.83, 4.9, 28.97], [1.42, 5.72, 26.8], [1.45, 4.11, 24.62], [2.84, 4.95, 22.41], [1.3, 5.72, 20.25], [5.66, 1.64, 31.07], [-1.41, 2.46, 28.97], [5.65, 3.27, 26.8], [5.65, 1.63, 24.6], [-1.39, 2.42, 22.41], [5.67, 3.14, 20.25], [0.01, 1.64, 31.07], [1.42, 2.46, 28.97], [0.0, 3.27, 26.8], [0.02, 1.65, 24.6], [1.44, 2.55, 22.48], [0.06, 3.37, 20.25], [2.83, 1.64, 31.07], [4.24, 2.46, 28.97], [2.83, 3.27, 26.8], [2.82, 1.65, 24.6], [4.24, 2.46, 22.44], [2.93, 3.36, 20.24]], "relaxed_positions_A": [[4.24, 2.45, 7.33], [-0.0, 4.89, 7.33], [-3.21, 5.56, 9.04], [6.42, 0.0, 9.03], [1.03, 1.78, 9.04], [6.75, 2.98, 8.7], [-0.79, 7.33, 8.69], [2.51, 4.35, 8.7], [0.0, 4.89, 10.5], [4.24, 2.44, 10.5], [-1.03, 1.78, 12.22], [2.05, 0.0, 12.23], [3.21, 5.56, 12.22], [-2.57, 4.45, 12.1], [0.9, 7.34, 12.1], [1.67, 2.89, 12.1], [4.24, 2.45, 13.75], [0.0, 4.89, 13.75], [5.28, 5.51, 15.28], [6.36, 0.01, 15.28], [1.06, 1.84, 15.28], [-1.68, 2.91, 15.3], [-0.89, 7.34, 15.3], [2.56, 4.45, 15.31], [-0.02, 4.9, 17.25], [4.23, 2.45, 17.26], [-1.03, 1.88, 18.12], [-2.11, 7.3, 18.11], [3.11, 5.52, 18.11], [5.81, 4.59, 18.31], [5.28, 0.02, 18.3], [1.59, 2.78, 18.28], [2.84, 6.52, 31.11], [0.01, -0.0, 29.01], [7.07, 0.81, 26.84], [2.84, 6.52, 24.65], [0.02, 0.02, 22.53], [7.02, 0.57, 20.38], [-2.81, 6.52, 31.11], [2.84, -0.0, 29.01], [1.42, 0.81, 26.84], [-2.81, 6.5, 24.65], [2.8, -0.01, 22.46], [1.23, 1.0, 20.39], [0.01, 6.52, 31.11], [5.66, -0.0, 29.01], [4.25, 0.81, 26.84], [-0.03, 6.53, 24.68], [1.34, 7.31, 22.53], [4.15, 0.87, 20.29], [4.25, 4.07, 31.11], [-2.81, 4.89, 29.01], [4.25, 5.71, 26.84], [4.26, 4.08, 24.65], [-2.75, 4.81, 22.53], [4.48, 5.79, 20.38], [-1.4, 4.07, 31.11], [0.01, 4.89, 29.01], [-1.4, 5.71, 26.84], [-1.38, 4.02, 24.67], [0.02, 4.9, 22.52], [-1.36, 5.58, 20.29], [1.43, 4.07, 31.11], [2.84, 4.89, 29.01], [1.42, 5.71, 26.84], [1.46, 4.11, 24.67], [2.85, 4.91, 22.47], [1.27, 5.75, 20.3], [5.66, 1.63, 31.11], [-1.4, 2.44, 29.01], [5.66, 3.26, 26.84], [5.66, 1.63, 24.65], [-1.39, 2.41, 22.47], [5.63, 3.18, 20.29], [0.01, 1.63, 31.11], [1.42, 2.44, 29.01], [0.01, 3.26, 26.84], [0.04, 1.63, 24.66], [1.44, 2.53, 22.54], [0.09, 3.37, 20.29], [2.84, 1.63, 31.11], [4.25, 2.44, 29.01], [2.84, 3.26, 26.84], [2.85, 1.61, 24.65], [4.25, 2.45, 22.48], [2.91, 3.3, 20.27]], "largest_force_eV_per_A": 0.052}, "run_times": ["structure search with the learned potential PET-MAD and D3 (86 atoms): 196 s on 16 vCPUs (AMD EPYC).", "r²SCAN+rVV10 relaxation of a slab in our DFT code, 7 runs (32 to 86 atoms): 28 to 227 s each on 16 vCPUs (AMD EPYC, Intel Xeon).", "r²SCAN+rVV10 single point of a slab in our DFT code, 7 runs (32 to 86 atoms): 20 to 169 s each on 16 vCPUs (AMD EPYC, Intel Xeon)."]}